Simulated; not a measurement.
{"series": "on several surfaces: WCl₆ binds at X–H and loses Cl as HCl", "what_changes": "the surface", "about": "These values are gathered from the members' own records, and the series may have further members that aren't given here. A pair of members is compared in the methods that have both. The methods disagree on it if two put it in opposite orders, each by more than any stated margin, and it's otherwise too close to tell if one is within that margin. Signs are counted likewise. A percentage is null where the mean size is within the margin. Agreement between methods doesn't show that they're right.", "quantities": [{"quantity": "the barrier from the lowest earlier minimum on the surface to the saddle, in eV", "methods_and_checks": [{"for": ["hydroxylated α-Al₂O₃(0001), with 15.3 bridging OH per nm²"], "about": "Plane-wave PAW DFT on slabs in VASP 6.6.1, with no zero-point terms. A learned potential proposed the structures, r²SCAN+rVV10 converged them, and any other method is a single point on those. This sort of step missed our check against measurements. Against 4 measured apparent activation energies, of silanes with silica's OH and of water with Al–CH₃, with zero-point terms added, r²SCAN+rVV10 was off by 0.27 eV on average (31% of their mean size), and too low in 2. On the same structures the error was 0.26 eV (30%) in HSE06-D3(BJ), 0.28 eV (33%) in rev-vdW-DF2, 0.48 eV (56%) in RPBE. Of 5 differences over 0.3 eV between those cases, r²SCAN+rVV10 had the right sign in 3, and was off by 0.45 eV (55%) on average. One reference was measured in supercritical CO₂, and one is our slope through two measured rates. No barrier of a metal precursor, or on a nitride, was checked. As a rough test of energies, one molecule's ligand exchanges in r²SCAN+rVV10 released this share of a whole cycle's measured heat, which includes the film's condensation: 72% for Al₂O₃. These checks, and any counts of repeated searches, are from calculations in our DFT code, another code. On our DFT code's structures for 81 cases, VASP's barriers and energies differed from that code's by a mean 0.016 eV in r²SCAN+rVV10 (1.4% of their mean size), by 0.009 eV or less in HSE06-D3(BJ) and RPBE (under 1%), and by 0.031 eV in rev-vdW-DF2 (3%). In the 38 quickest of 64 cases that were repeated whole, r²SCAN+rVV10's values differed by a median 0.013 eV (1%). But three of those searches ended with another path or site, and had values up to fourfold, or 1.5 eV, apart. RPBE has no dispersion term, so can put a state that dispersion binds, as it does a large adsorbed molecule, far too high. The methods' agreement is therefore also counted without it."}, {"for": ["α-cristobalite SiO₂(101) with 4.9 single silanols per nm²"], "about": "Plane-wave PAW DFT on slabs in VASP 6.6.1, with no zero-point terms. A learned potential proposed the structures, r²SCAN+rVV10 converged them, and any other method is a single point on those. This sort of step missed our check against measurements. Against 4 measured apparent activation energies, of silanes with silica's OH and of water with Al–CH₃, with zero-point terms added, r²SCAN+rVV10 was off by 0.27 eV on average (31% of their mean size), and too low in 2. On the same structures the error was 0.26 eV (30%) in HSE06-D3(BJ), 0.28 eV (33%) in rev-vdW-DF2, 0.48 eV (56%) in RPBE. Of 5 differences over 0.3 eV between those cases, r²SCAN+rVV10 had the right sign in 3, and was off by 0.45 eV (55%) on average. One reference was measured in supercritical CO₂, and one is our slope through two measured rates. No barrier of a metal precursor, or on a nitride, was checked. As a rough test of energies, one molecule's ligand exchanges in r²SCAN+rVV10 released this share of a whole cycle's measured heat, which includes the film's condensation: 72% for Al₂O₃. These checks, and any counts of repeated searches, are from calculations in our DFT code, another code. On our DFT code's structures for 81 cases, VASP's barriers and energies differed from that code's by a mean 0.016 eV in r²SCAN+rVV10 (1.4% of their mean size), by 0.009 eV or less in HSE06-D3(BJ) and RPBE (under 1%), and by 0.031 eV in rev-vdW-DF2 (3%). In the 38 quickest of 64 cases that were repeated whole, r²SCAN+rVV10's values differed by a median 0.013 eV (1%). But three of those searches ended with another path or site, and had values up to fourfold, or 1.5 eV, apart. RPBE has no dispersion term, so can put a state that dispersion binds, as it does a large adsorbed molecule, far too high. The methods' agreement is therefore also counted without it. A value “on a cluster” is a hybrid's on the slab, corrected to the named method on a cluster that is cut from it, and so isn't independent of that hybrid's."}], "members": [{"member": "hydroxylated α-Al₂O₃(0001), with 15.3 bridging OH per nm²", "note": "Its own record lists a doubt. Its path starts with one bond already parted, for which no saddle was located.", "r²SCAN+rVV10": 0.24, "HSE06-D3(BJ)": 0.21, "rev-vdW-DF2": 0.25, "RPBE": 0.04}, {"member": "α-cristobalite SiO₂(101) with 4.9 single silanols per nm²", "note": "Its own record lists a doubt.", "r²SCAN+rVV10": 0.84, "HSE06-D3(BJ)": 0.78, "rev-vdW-DF2": 0.84, "RPBE": 1.22, "ωB97M-V on a cluster": 0.67}], "agreement": {"margin": 0.03, "all methods but RPBE and ωB97M-V on a cluster": {"on_each_member's_sign": {"agree": 2, "disagree": 0}, "on_each_pair's_order": {"agree": 1, "disagree": 0}}, "all methods": {"on_each_member's_sign": {"agree": 2, "disagree": 0}, "on_each_pair's_order": {"agree": 1, "disagree": 0}}, "HSE06-D3(BJ) against r²SCAN+rVV10": {"on_each_member's_sign": {"agree": 2, "disagree": 0}, "on_each_pair's_order": {"agree": 1, "disagree": 0}, "mean_difference": -0.045, "mean_absolute_difference_as_percent_of_the_mean_size": 8.3, "mean_absolute_difference_in_changes_between_members_as_percent_of_their_mean_size": 5.0}, "rev-vdW-DF2 against r²SCAN+rVV10": {"on_each_member's_sign": {"agree": 2, "disagree": 0}, "on_each_pair's_order": {"agree": 1, "disagree": 0}, "mean_difference": 0.005, "mean_absolute_difference_as_percent_of_the_mean_size": 0.9, "mean_absolute_difference_in_changes_between_members_as_percent_of_their_mean_size": 1.7}, "RPBE against r²SCAN+rVV10": {"on_each_member's_sign": {"agree": 2, "disagree": 0}, "on_each_pair's_order": {"agree": 1, "disagree": 0}, "mean_difference": 0.09, "mean_absolute_difference_as_percent_of_the_mean_size": 53.7, "mean_absolute_difference_in_changes_between_members_as_percent_of_their_mean_size": 96.7}}}, {"quantity": "the saddle's energy from the gas, in eV", "methods_and_checks": [{"for": ["hydroxylated α-Al₂O₃(0001), with 15.3 bridging OH per nm²"], "about": "Plane-wave PAW DFT on slabs in VASP 6.6.1, with no zero-point terms. A learned potential proposed the structures, r²SCAN+rVV10 converged them, and any other method is a single point on those. This sort of step missed our check against measurements. Against 4 measured apparent activation energies, of silanes with silica's OH and of water with Al–CH₃, with zero-point terms added, r²SCAN+rVV10 was off by 0.27 eV on average (31% of their mean size), and too low in 2. On the same structures the error was 0.26 eV (30%) in HSE06-D3(BJ), 0.28 eV (33%) in rev-vdW-DF2, 0.48 eV (56%) in RPBE. Of 5 differences over 0.3 eV between those cases, r²SCAN+rVV10 had the right sign in 3, and was off by 0.45 eV (55%) on average. One reference was measured in supercritical CO₂, and one is our slope through two measured rates. No barrier of a metal precursor, or on a nitride, was checked. As a rough test of energies, one molecule's ligand exchanges in r²SCAN+rVV10 released this share of a whole cycle's measured heat, which includes the film's condensation: 72% for Al₂O₃. These checks, and any counts of repeated searches, are from calculations in our DFT code, another code. On our DFT code's structures for 81 cases, VASP's barriers and energies differed from that code's by a mean 0.016 eV in r²SCAN+rVV10 (1.4% of their mean size), by 0.009 eV or less in HSE06-D3(BJ) and RPBE (under 1%), and by 0.031 eV in rev-vdW-DF2 (3%). In the 38 quickest of 64 cases that were repeated whole, r²SCAN+rVV10's values differed by a median 0.013 eV (1%). But three of those searches ended with another path or site, and had values up to fourfold, or 1.5 eV, apart. RPBE has no dispersion term, so can put a state that dispersion binds, as it does a large adsorbed molecule, far too high. The methods' agreement is therefore also counted without it."}, {"for": ["α-cristobalite SiO₂(101) with 4.9 single silanols per nm²"], "about": "Plane-wave PAW DFT on slabs in VASP 6.6.1, with no zero-point terms. A learned potential proposed the structures, r²SCAN+rVV10 converged them, and any other method is a single point on those. This sort of step missed our check against measurements. Against 4 measured apparent activation energies, of silanes with silica's OH and of water with Al–CH₃, with zero-point terms added, r²SCAN+rVV10 was off by 0.27 eV on average (31% of their mean size), and too low in 2. On the same structures the error was 0.26 eV (30%) in HSE06-D3(BJ), 0.28 eV (33%) in rev-vdW-DF2, 0.48 eV (56%) in RPBE. Of 5 differences over 0.3 eV between those cases, r²SCAN+rVV10 had the right sign in 3, and was off by 0.45 eV (55%) on average. One reference was measured in supercritical CO₂, and one is our slope through two measured rates. No barrier of a metal precursor, or on a nitride, was checked. As a rough test of energies, one molecule's ligand exchanges in r²SCAN+rVV10 released this share of a whole cycle's measured heat, which includes the film's condensation: 72% for Al₂O₃. These checks, and any counts of repeated searches, are from calculations in our DFT code, another code. On our DFT code's structures for 81 cases, VASP's barriers and energies differed from that code's by a mean 0.016 eV in r²SCAN+rVV10 (1.4% of their mean size), by 0.009 eV or less in HSE06-D3(BJ) and RPBE (under 1%), and by 0.031 eV in rev-vdW-DF2 (3%). In the 38 quickest of 64 cases that were repeated whole, r²SCAN+rVV10's values differed by a median 0.013 eV (1%). But three of those searches ended with another path or site, and had values up to fourfold, or 1.5 eV, apart. RPBE has no dispersion term, so can put a state that dispersion binds, as it does a large adsorbed molecule, far too high. The methods' agreement is therefore also counted without it. A value “on a cluster” is a hybrid's on the slab, corrected to the named method on a cluster that is cut from it, and so isn't independent of that hybrid's."}], "members": [{"member": "hydroxylated α-Al₂O₃(0001), with 15.3 bridging OH per nm²", "note": "Its own record lists a doubt. Its path starts with one bond already parted, for which no saddle was located.", "r²SCAN+rVV10": -0.65, "HSE06-D3(BJ)": -1.05, "rev-vdW-DF2": -0.62, "RPBE": 0.88}, {"member": "α-cristobalite SiO₂(101) with 4.9 single silanols per nm²", "note": "Its own record lists a doubt.", "r²SCAN+rVV10": 0.31, "HSE06-D3(BJ)": 0.12, "rev-vdW-DF2": 0.37, "RPBE": 1.52, "ωB97M-V on a cluster": 0.03}], "agreement": {"margin": 0.03, "all methods but RPBE and ωB97M-V on a cluster": {"on_each_member's_sign": {"agree": 2, "disagree": 0}, "on_each_pair's_order": {"agree": 1, "disagree": 0}}, "all methods": {"on_each_member's_sign": {"agree": 0, "disagree": 1, "too_close_to_tell": 1}, "on_each_pair's_order": {"agree": 1, "disagree": 0}}, "HSE06-D3(BJ) against r²SCAN+rVV10": {"on_each_member's_sign": {"agree": 2, "disagree": 0}, "on_each_pair's_order": {"agree": 1, "disagree": 0}, "mean_difference": -0.295, "mean_absolute_difference_as_percent_of_the_mean_size": 61.5, "mean_absolute_difference_in_changes_between_members_as_percent_of_their_mean_size": 21.9}, "rev-vdW-DF2 against r²SCAN+rVV10": {"on_each_member's_sign": {"agree": 2, "disagree": 0}, "on_each_pair's_order": {"agree": 1, "disagree": 0}, "mean_difference": 0.045, "mean_absolute_difference_as_percent_of_the_mean_size": 9.4, "mean_absolute_difference_in_changes_between_members_as_percent_of_their_mean_size": 3.1}, "RPBE against r²SCAN+rVV10": {"on_each_member's_sign": {"agree": 1, "disagree": 1}, "on_each_pair's_order": {"agree": 1, "disagree": 0}, "mean_difference": 1.37, "mean_absolute_difference_as_percent_of_the_mean_size": 285.4, "mean_absolute_difference_in_changes_between_members_as_percent_of_their_mean_size": 33.3}}}, {"quantity": "the reaction energy, in eV", "methods_and_checks": [{"for": ["hydroxylated α-Al₂O₃(0001), with 15.3 bridging OH per nm²"], "about": "Plane-wave PAW DFT on slabs in VASP 6.6.1, with no zero-point terms. A learned potential proposed the structures, r²SCAN+rVV10 converged them, and any other method is a single point on those. This sort of step missed our check against measurements. Against 4 measured apparent activation energies, of silanes with silica's OH and of water with Al–CH₃, with zero-point terms added, r²SCAN+rVV10 was off by 0.27 eV on average (31% of their mean size), and too low in 2. On the same structures the error was 0.26 eV (30%) in HSE06-D3(BJ), 0.28 eV (33%) in rev-vdW-DF2, 0.48 eV (56%) in RPBE. Of 5 differences over 0.3 eV between those cases, r²SCAN+rVV10 had the right sign in 3, and was off by 0.45 eV (55%) on average. One reference was measured in supercritical CO₂, and one is our slope through two measured rates. No barrier of a metal precursor, or on a nitride, was checked. As a rough test of energies, one molecule's ligand exchanges in r²SCAN+rVV10 released this share of a whole cycle's measured heat, which includes the film's condensation: 72% for Al₂O₃. These checks, and any counts of repeated searches, are from calculations in our DFT code, another code. On our DFT code's structures for 81 cases, VASP's barriers and energies differed from that code's by a mean 0.016 eV in r²SCAN+rVV10 (1.4% of their mean size), by 0.009 eV or less in HSE06-D3(BJ) and RPBE (under 1%), and by 0.031 eV in rev-vdW-DF2 (3%). In the 38 quickest of 64 cases that were repeated whole, r²SCAN+rVV10's values differed by a median 0.013 eV (1%). But three of those searches ended with another path or site, and had values up to fourfold, or 1.5 eV, apart. RPBE has no dispersion term, so can put a state that dispersion binds, as it does a large adsorbed molecule, far too high. The methods' agreement is therefore also counted without it."}, {"for": ["α-cristobalite SiO₂(101) with 4.9 single silanols per nm²"], "about": "Plane-wave PAW DFT on slabs in VASP 6.6.1, with no zero-point terms. A learned potential proposed the structures, r²SCAN+rVV10 converged them, and any other method is a single point on those. This sort of step missed our check against measurements. Against 4 measured apparent activation energies, of silanes with silica's OH and of water with Al–CH₃, with zero-point terms added, r²SCAN+rVV10 was off by 0.27 eV on average (31% of their mean size), and too low in 2. On the same structures the error was 0.26 eV (30%) in HSE06-D3(BJ), 0.28 eV (33%) in rev-vdW-DF2, 0.48 eV (56%) in RPBE. Of 5 differences over 0.3 eV between those cases, r²SCAN+rVV10 had the right sign in 3, and was off by 0.45 eV (55%) on average. One reference was measured in supercritical CO₂, and one is our slope through two measured rates. No barrier of a metal precursor, or on a nitride, was checked. As a rough test of energies, one molecule's ligand exchanges in r²SCAN+rVV10 released this share of a whole cycle's measured heat, which includes the film's condensation: 72% for Al₂O₃. These checks, and any counts of repeated searches, are from calculations in our DFT code, another code. On our DFT code's structures for 81 cases, VASP's barriers and energies differed from that code's by a mean 0.016 eV in r²SCAN+rVV10 (1.4% of their mean size), by 0.009 eV or less in HSE06-D3(BJ) and RPBE (under 1%), and by 0.031 eV in rev-vdW-DF2 (3%). In the 38 quickest of 64 cases that were repeated whole, r²SCAN+rVV10's values differed by a median 0.013 eV (1%). But three of those searches ended with another path or site, and had values up to fourfold, or 1.5 eV, apart. RPBE has no dispersion term, so can put a state that dispersion binds, as it does a large adsorbed molecule, far too high. The methods' agreement is therefore also counted without it. A value “on a cluster” is a hybrid's on the slab, corrected to the named method on a cluster that is cut from it, and so isn't independent of that hybrid's."}], "members": [{"member": "hydroxylated α-Al₂O₃(0001), with 15.3 bridging OH per nm²", "note": "Its own record lists a doubt.", "r²SCAN+rVV10": -0.78, "HSE06-D3(BJ)": -1.18, "rev-vdW-DF2": -0.74, "RPBE": -0.05}, {"member": "α-cristobalite SiO₂(101) with 4.9 single silanols per nm²", "note": "Its own record lists a doubt.", "r²SCAN+rVV10": -0.64, "HSE06-D3(BJ)": -0.83, "rev-vdW-DF2": -0.53, "RPBE": 0.18, "ωB97M-V on a cluster": -0.93}], "agreement": {"margin": 0.03, "all methods but RPBE and ωB97M-V on a cluster": {"on_each_member's_sign": {"agree": 2, "disagree": 0}, "on_each_pair's_order": {"agree": 1, "disagree": 0}}, "all methods": {"on_each_member's_sign": {"agree": 1, "disagree": 1}, "on_each_pair's_order": {"agree": 1, "disagree": 0}}, "HSE06-D3(BJ) against r²SCAN+rVV10": {"on_each_member's_sign": {"agree": 2, "disagree": 0}, "on_each_pair's_order": {"agree": 1, "disagree": 0}, "mean_difference": -0.295, "mean_absolute_difference_as_percent_of_the_mean_size": 41.5, "mean_absolute_difference_in_changes_between_members_as_percent_of_their_mean_size": 150.0}, "rev-vdW-DF2 against r²SCAN+rVV10": {"on_each_member's_sign": {"agree": 2, "disagree": 0}, "on_each_pair's_order": {"agree": 1, "disagree": 0}, "mean_difference": 0.075, "mean_absolute_difference_as_percent_of_the_mean_size": 10.6, "mean_absolute_difference_in_changes_between_members_as_percent_of_their_mean_size": 50.0}, "RPBE against r²SCAN+rVV10": {"on_each_member's_sign": {"agree": 1, "disagree": 1}, "on_each_pair's_order": {"agree": 1, "disagree": 0}, "mean_difference": 0.775, "mean_absolute_difference_as_percent_of_the_mean_size": 109.2, "mean_absolute_difference_in_changes_between_members_as_percent_of_their_mean_size": 64.3}}}]}